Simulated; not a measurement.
{"formula": "Gd2Ti1.5Ru0.5O7", "space_group": "Fd-3m", "property": "random alloy", "of": {"alloy": "Gd2(Ti1-xRux)2O7", "x": 0.25}, "method": {"name": "r²SCAN on a special quasirandom cell of 88 atoms, at 0 K and without the entropy of mixing; the gap is HSE06's without spin–orbit coupling, from that cell's highest filled level to its lowest empty one", "program": "The DFT code, and icet 4.0 for the arrangement", "known_error": "In our one test on a magnet of a 4d or 5d metal HSE06's gap was about 2 eV wider than the measured one, and in 44 magnetic insulators of 3d metals it missed by 0.7 eV on average."}, "notes": ["The gap is that of one small arrangement, whose outermost levels may lie on a few atoms, so it can differ in a larger cell.", "In our tests two codes' mixing energies differed by up to 1.3 meV per atom, which here would be 0.04 eV in the interaction parameter.", "Without a U, r²SCAN's gap in a compound with moments on an open d shell can be several times too narrow, or missing.", "HSE06 can hold up the moments of an open d shell, and open a false gap in a compound that is really a metal, or make a real gap far too wide.", "r²SCAN can choose the wrong magnetic order for an end member, or give one to a crystal that really has none.", "Spin–orbit coupling is left out, though it is strong on Ru, and can change or remove the moments, and with them the order and any gap.", "The cell holds only 4 Ru atoms, so it is a rough stand-in for a random alloy.", "The distances are means over each shared site's 6 nearest atoms."], "caution": "Some of these results are doubtful; see the notes after them.", "values": {"band_gap_eV": 1.97, "mixing_energy_meV_per_atom": 9.5, "interaction_parameter_eV_per_shared_site": 0.278, "formation_energy_eV_per_atom": -3.282, "net_spin_moment_μB_per_atom": null, "mean_sizes_of_spin_moments_in_atomic_spheres_μB": {"Gd": 6.82, "Ru": 1.2}, "density_g_per_cm3": 6.88, "volume_Å3_per_atom": 12.04, "volume_above_vegards_law_percent": 0.1, "mean_nearest_neighbour_distances_Å": {"Ti–O": 1.97, "Ru–O": 2.0}}, "structure": {"origin_choice": 2, "cell": {"a": 10.195}, "sites": [["Gd", "16c", 0, 0, 0], [{"Ti": 0.75, "Ru": 0.25}, "16d", 0.5, 0.5, 0.5], ["O", "8a", 0.125, 0.125, 0.125], ["O", "48f", 0.4207, 0.125, 0.125]], "relaxed_in": "r²SCAN", "starting_structure": "one between the relaxed Gd2Ti2O7 and Gd2Ru2O7, both begun in the structure of Gd2Ti2O7, which is a calculated one from the Materials Project"}, "ground_state": {"method": "r²SCAN", "program": "dft", "energy_above_hull_meV_per_atom": 9}, "notes_on_the_results": {"notes": ["By a learned potential, Gd2Ti2O7 would distort in this structure and gain 2 meV per atom. Its energy and volume leave that out, while the alloy's cell was free to distort, so the mixing energy may be too low, and the departure from Vegard's law may be the distortion's.", "The cell's spins were started in the antiferromagnetic order that was found for Gd2Ti2O7. No other start was tried, so a lower state may exist, and a real alloy's spins may be disordered. The mixing energy is taken from each end member's own lowest state, which for Gd2Ru2O7 is antiferromagnetic.", "Gd2Ti2O7 has no spin on some or all of the sites of Ru, whose spins were started all parallel, which needn't be their own order.", "The structure is the supercell's average, in Gd2Ti2O7's symmetry, and the atoms lie up to 0.11 Å from its sites. A learned potential took the relaxation's first steps, and DFT finished it.", "The formation energy is relative to ferromagnetic hcp Gd, hcp Ru, ω-Ti (lower in r²SCAN than its usual form) and O₂ molecules.", "The cell's net moment of 0.09 μB per atom doesn't count as a value, since it may depend on this one arrangement, and on how its spins were started."]}, "run_times": {"this_property": ["r²SCAN single point, 4 runs (22 atoms, 4×4×4 k-mesh, spin-polarised): from 10 s to 14 s (both of those: light settings) on 4 vCPUs (AMD EPYC), summing to 47 s.", "r²SCAN single point, 5 runs (spin-polarised): from 10 s (22 atoms, 6×6×6 k-mesh) to 22 s (44 atoms, 32 k-points, light settings) on 16 vCPUs (AMD EPYC), summing to 80 s.", "r²SCAN relaxation (22 atoms, 4×4×4 k-mesh, spin-polarised, 5 steps): 10 s on 16 vCPUs (AMD EPYC).", "r²SCAN single point with band energies, 2 runs (22 atoms, 6×6×6 k-mesh, spin-polarised): 20 s (bands at 8 k-points) and 26 s (bands at 51 k-points) on 16 vCPUs (AMD EPYC).", "The learned potential PET-OMat, first guess at the structure, which DFT may not use (22 atoms): 13 s on 4 vCPUs (Intel Xeon).", "r²SCAN single point, 4 runs (22 atoms, spin-polarised): from 15 s (128 k-points, light settings) to 18 s (5×5×5 k-mesh, light settings) on 4 vCPUs (AMD EPYC), summing to 66 s.", "r²SCAN single point, 29 runs (spin-polarised): from 11 s (22 atoms, 5×5×5 k-mesh, light settings) to 6.5 min (88 atoms, 45 k-points) on 16 vCPUs, summing to 16 min.", "r²SCAN relaxation, 5 runs (spin-polarised): from 14 s (22 atoms, 5×5×5 k-mesh, 6 steps) to 9.0 min (88 atoms, 3×3×3 k-mesh, 7 steps) on 16 vCPUs (AMD EPYC), summing to 11 min.", "r²SCAN single point with band energies, 4 runs (spin-polarised): from 60 s (44 atoms, 216 k-points, bands at 8 k-points) to 15 min (88 atoms, 45 k-points, bands at 124 k-points) on 16 vCPUs (AMD EPYC), summing to 27 min.", "The learned potential PET-OMat, relaxations of the shaken end members, with the choice of their supercell (88 atoms): 59 s on 4 vCPUs (Intel Xeon).", "icet and the learned potential PET-OMat, search for a special quasirandom structure, and its relaxation to start DFT from (88 atoms): 49 s on 4 vCPUs (Intel Xeon).", "HSE06 single point (88 atoms, 8 k-points, spin-polarised): 5.0 min on 32 vCPUs (AMD EPYC).", "Together these used 18 vCPU-hours.", "Its runs, timed or not, include those on its pure end members."]}}